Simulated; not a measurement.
{"formula": "MgHg4Se5", "space_group": "P3m1", "property": "electric field gradients and quadrupole couplings", "method": {"name": "r²SCAN+rVV10", "program": "dft", "known_error": "These runs use's own PAW data, which differ from the ground state's."}, "notes": ["The gradients are for atoms at rest. Vzz is the tensor's principal value of largest size. A coupling is the size of eQVzz/h, for the isotope's tabulated quadrupole moment Q (Stone, IAEA, INDC(NDS)-0833, 2021). A site's number counts its element's sites in the structure's order.", "Spin–orbit coupling is left out, which can move the gradients at and beside Hg. In our tests it moved some heavy elements' by next to nothing, and Bi's in Bi₂Se₃ by over half."], "caution": "The crystal's structure or ground state is in some doubt; see the notes after the results.", "values": {"sites": {"Mg1": {"Vzz_1e21_V_per_m2": 0.26, "asymmetry": 0.0, "isotope": "25Mg", "quadrupole_coupling_size_MHz": 1.24, "highest_NQR_line_MHz": 0.371}, "Mg2": {"Vzz_1e21_V_per_m2": 0.24, "asymmetry": 0.0, "isotope": "25Mg", "quadrupole_coupling_size_MHz": 1.16, "highest_NQR_line_MHz": 0.349}, "Hg1": {"Vzz_1e21_V_per_m2": 0.88, "asymmetry": 0.0, "Vzz_axis": "along c (towards a neighbouring Se)", "isotope": "201Hg", "quadrupole_coupling_size_MHz": 8.27, "highest_NQR_line_MHz": 4.14}, "Hg2": {"Vzz_1e21_V_per_m2": 0.81, "asymmetry": 0.0, "Vzz_axis": "along c (towards a neighbouring Se)", "isotope": "201Hg", "quadrupole_coupling_size_MHz": 7.61, "highest_NQR_line_MHz": 3.81}, "Hg3": {"Vzz_1e21_V_per_m2": 1.23, "asymmetry": 0.0, "Vzz_axis": "along c (towards a neighbouring Se)", "isotope": "201Hg", "quadrupole_coupling_size_MHz": 11.5, "highest_NQR_line_MHz": 5.76}, "Hg4": {"Vzz_1e21_V_per_m2": -1.55, "asymmetry": 0.0, "Vzz_axis": "along c (towards a neighbouring Se)", "isotope": "201Hg", "quadrupole_coupling_size_MHz": 14.5, "highest_NQR_line_MHz": 7.27}, "Hg5": {"Vzz_1e21_V_per_m2": -1.0, "asymmetry": 0.0, "Vzz_axis": "along c (towards a neighbouring Se)", "isotope": "201Hg", "quadrupole_coupling_size_MHz": 9.31, "highest_NQR_line_MHz": 4.66}, "Hg6": {"Vzz_1e21_V_per_m2": 0.76, "asymmetry": 0.0, "Vzz_axis": "along c (towards a neighbouring Se)", "isotope": "201Hg", "quadrupole_coupling_size_MHz": 7.07, "highest_NQR_line_MHz": 3.54}, "Hg7": {"Vzz_1e21_V_per_m2": 0.92, "asymmetry": 0.0, "Vzz_axis": "along c (towards a neighbouring Se)", "isotope": "201Hg", "quadrupole_coupling_size_MHz": 8.65, "highest_NQR_line_MHz": 4.33}, "Hg8": {"Vzz_1e21_V_per_m2": 0.51, "asymmetry": 0.0, "Vzz_axis": "along c (towards a neighbouring Se)", "isotope": "201Hg", "quadrupole_coupling_size_MHz": 4.76, "highest_NQR_line_MHz": 2.38}, "Se1": {"Vzz_1e21_V_per_m2": -11.4, "asymmetry": 0.0}, "Se2": {"Vzz_1e21_V_per_m2": 1.29, "asymmetry": 0.0}, "Se3": {"Vzz_1e21_V_per_m2": 1.05, "asymmetry": 0.0}, "Se4": {"Vzz_1e21_V_per_m2": 0.8, "asymmetry": 0.0}, "Se5": {"Vzz_1e21_V_per_m2": -12.0, "asymmetry": 0.0}, "Se6": {"Vzz_1e21_V_per_m2": 11.1, "asymmetry": 0.0}, "Se7": {"Vzz_1e21_V_per_m2": 11.1, "asymmetry": 0.0}, "Se8": {"Vzz_1e21_V_per_m2": 1.06, "asymmetry": 0.0}, "Se9": {"Vzz_1e21_V_per_m2": 0.96, "asymmetry": 0.0}, "Se10": {"Vzz_1e21_V_per_m2": 0.51, "asymmetry": 0.0}}}, "structure": {"cell": {"a": 4.318, "c": 35.222}, "sites": [["Mg", "1a", 0, 0, 0], ["Mg", "1a", 0, 0, 0.1955], ["Hg", "1a", 0, 0, 0.3935], ["Hg", "1a", 0, 0, 0.5964], ["Hg", "1a", 0, 0, 0.7994], ["Hg", "1b", "1/3", "2/3", 0.0958], ["Hg", "1b", "1/3", "2/3", 0.2916], ["Hg", "1b", "1/3", "2/3", 0.4949], ["Hg", "1b", "1/3", "2/3", 0.6979], ["Hg", "1b", "1/3", "2/3", 0.9006], ["Se", "1a", 0, 0, 0.1222], ["Se", "1a", 0, 0, 0.3178], ["Se", "1a", 0, 0, 0.5208], ["Se", "1a", 0, 0, 0.7237], ["Se", "1a", 0, 0, 0.9266], ["Se", "1b", "1/3", "2/3", 0.0201], ["Se", "1b", "1/3", "2/3", 0.2157], ["Se", "1b", "1/3", "2/3", 0.4193], ["Se", "1b", "1/3", "2/3", 0.6223], ["Se", "1b", "1/3", "2/3", 0.8251]], "relaxed_in": "r²SCAN+rVV10", "starting_structure": "a calculated one from the Alexandria database"}, "ground_state": {"method": "r²SCAN+rVV10", "program": "dft", "energy_above_hull_meV_per_atom": 33, "magnetic_order": "none"}, "notes_on_the_results": {"notes": ["At Mg1, Mg2, Se1, Se2, Se3, Se4, Se5, Se6, Se7, Se8, Se9 and Se10, a coarser mesh of k-points may change the gradient by up to a quarter, or by 0.04 × 10²¹ V/m² where it is small.", "We haven't compared a gradient at Hg1, Hg2, Hg3, Hg4, Hg5, Hg6, Hg7 and Hg8 with measurement, so the known error doesn't cover it.", "The remaining notes are on the crystal's structure and ground state.", "The ground state's bands, in r²SCAN+rVV10, touch or overlap only slightly, and that functional can close a real gap."]}, "run_times": {"this_property": ["r²SCAN+rVV10 single point with electric field gradients (20 atoms, 441 k-points): 97 s on 16 vCPUs (Intel Xeon).", "r²SCAN+rVV10 single point with electric field gradients on a coarser k-mesh as a check (20 atoms, 225 k-points): 93 s on 4 vCPUs (Intel Xeon).", "Together these used 32 vCPU-minutes."]}}